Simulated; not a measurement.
{"material": "amorphous LaAlO₃", "defect": "Sb in place of Al", "method": "These results are calculated by density functional theory, in the hybrid HSE06 unless a key names another functional. The film is modelled by 6 periodic cells, with no surface, which were chosen from 8 for a low energy and a wide gap. First the learned potential PET-MAD-S 1.6 quenched them from the melt at about 60 K/ps, with springs to keep hot anions from pairing. r²SCAN then aged each by keeping whichever of over 100 local disturbances lowered it, and r²SCAN+rVV10 relaxed it to zero stress. Plain r²SCAN then relaxed its atoms once more. Each site is a random Al atom of a cell. The film only relaxes about the defect, and isn't melted or annealed with it, so an impurity that was there during growth may be bonded otherwise. Our plane-wave PAW DFT code relaxed each charge at fixed volume and spin, first in r²SCAN (500 eV) from distorted starts and from the neighbouring charges' structures, and then in HSE06 (450 eV) from the best of those, at the k-point (¼, ¼, ¼), with Γ too for the band edges. Spin–orbit coupling and zero-point motion are left out. Charged cells have Kumagai and Oba's correction, and vertical levels that of Gake et al., both in our own code, with the film's dielectric constants from perturbation theory in r²SCAN, at Γ in one to three of its cells.", "known_error": "In our tests, mostly on vacancies, H and main-group guests in oxides and nitrides, a site's thermodynamic level in HSE06 moved by 0.05 eV in VASP at the same structures (root mean square), by 0.2 in a cell four times as large, and by 0.2 with 60% more starts, which moved a mean of six sites by 0.1. Most hardly moved, and a few by 1 eV or more. Those starts moved HSE06's vertical levels by 0.4 eV, and formation energies in both HSE06 and r²SCAN by 0.2, apart from two sites in Si₃N₄. Where we compared them, HSE06's gaps of such cells lay from about 1.5 eV under measured ones (SiO₂ and AlN) to about 1 over (Nb₂O₅), so whether a level near an edge is in a real film's gap isn't settled.", "check_against_measurements": "In HSE06, eleven vertical levels in amorphous oxides were 0.9 eV from measured absorption, photoemission and detrapping energies (root mean square), which misses our bar of 0.6, though an absorption also has the attraction that these leave out. The error in a change was 1.2 eV, against 2.1 for predicting none. HSE06's thermodynamic levels in two silicate glasses failed against redox potentials in melts: under 80% of pairs were in order, and changes were worse than predicting none. A melt compensates each charge and these cells don't, and the errors follow the defect's charge, by about 1 eV for each unit.", "definitions": "A level is the Fermi level at which two relaxed charges are equal in energy, whatever barrier lies between them. A vertical level keeps the atoms of its first charge, and has no attraction between electron and hole. Each method's edges are its own highest filled and lowest empty levels of the same cell with nothing added. They can be tail states, and they and the film's own traps can lie on the miscoordinated atoms that a fast quench leaves. U is the level at which a charge gains an electron less that at which it loses one. It is given only at sites where every carrier is on or beside the defect, and the spin on the Sb changes in both steps with no bond between anions made or broken, so its mean needn't be the difference of the mean levels. A carrier counts as spread if under about half of it lies in a sphere of 15 atoms' volume. So small a cell can't hold a shallow, hydrogen-like state. A state with no unpaired electron is spin-restricted. Each method has its own state of each charge, which is the lowest that it found, except that one with a spread carrier has to be 0.7 eV lower to count, and one with a carrier trapped elsewhere 0.5 eV. Charges that weren't tried can be lower, as the film itself can trap further carriers. A bond is any contact within 0.45 Å of the covalent radii's sum that no third atom bridges at over 80°. Formation energies have the Fermi level at the method's own valence edge, and exchange atoms with rhombohedral Sb and fcc Al. They leave out what the glass itself gained, where undoing the defect shows a gain. If the Sb held all the change, its formal valence would be the charge plus 3. An atom's spin or share is that in its Voronoi cell.", "charges_tried": ["+2", "+1", "0", "−1"], "site": "6 of 6", "place_angstrom": [7.73, 1.95, 4.01], "bonds_of_the_Al_that_was_there_in_r2scan": "O at 1.74, O at 1.75, O at 1.76, O at 1.82 Å", "the_host_cells_atoms_by_number_of_bonds_in_r2scan": {"Al": {"4": 16, "5": 5}, "La": {"6": 9, "7": 7, "8": 5}, "O": {"3": 21, "4": 41, "5": 1}}, "structure_before_relaxing_made_from_the_r2scan_host": {"lattice_angstrom": [[11.279, -0.109, -0.594], [-0.114, 11.239, 0.121], [-0.589, 0.108, 11.997]], "positions_angstrom": {"Al1": [9.94, 8.57, 10.46], "Al2": [1.31, 3.86, 5.98], "Al3": [10.45, 3.43, 3.3], "Al4": [5.85, 9.24, 1.19], "Al5": [0.14, 8.69, 5.21], "Al6": [9.59, 3.07, 6.33], "Al7": [3.1, 6.09, 8.29], "Al8": [7.46, 5.96, 12.18], "Al9": [9.51, 1.26, 1.74], "Al10": [6.97, 2.63, 9.95], "Al11": [1.02, 6.56, 10.64], "Al12": [4.09, 8.03, -1.28], "Al13": [3.2, 5.83, 5.51], "Al14": [5.57, 4.39, 4.13], "Al15": [6.9, 6.48, 2.33], "Al16": [8.65, 10.23, 0.07], "Al17": [3.39, 0.26, 1.31], "Al18": [0.38, 6.06, 7.49], "Al19": [2.9, 1.43, 7.67], "Al20": [5.07, 5.32, 10.15], "La21": [3.29, 6.24, 1.86], "La22": [3.0, 9.24, 7.44], "La23": [2.47, 3.36, 10.62], "La24": [6.49, 8.39, 9.4], "La25": [5.67, 3.47, 7.23], "La26": [9.36, 8.52, 7.25], "La27": [5.06, 0.09, 10.19], "La28": [9.08, 5.77, 5.07], "La29": [-0.38, 6.76, 2.0], "La30": [3.41, 9.26, 3.7], "La31": [6.19, -0.03, 6.46], "La32": [8.96, 0.56, 8.91], "La33": [5.91, 2.95, 1.12], "La34": [8.55, 9.72, 3.63], "La35": [10.47, 3.39, 11.4], "La36": [0.28, 0.66, 5.88], "La37": [0.44, 10.24, 2.09], "La38": [1.14, 11.13, 10.22], "La39": [2.35, 2.95, 2.93], "La40": [5.87, 7.34, 5.69], "La41": [8.49, 5.42, 9.06], "O42": [10.05, 6.24, 7.57], "O43": [7.8, 10.11, 7.71], "O44": [4.28, 4.52, 11.52], "O45": [10.02, 9.05, 0.05], "O46": [1.57, 4.68, 1.62], "O47": [5.45, 8.87, -0.49], "O48": [0.56, 2.77, 4.67], "O49": [4.42, 1.54, 6.82], "O50": [6.34, 4.17, 9.41], "O51": [10.55, 2.68, 1.72], "O52": [10.29, 0.15, 2.89], "O53": [5.69, 7.78, 2.22], "O54": [6.78, 5.72, 3.92], "O55": [6.08, 1.93, 11.24], "O56": [4.24, 6.98, 9.54], "O57": [7.68, 0.33, 4.65], "O58": [6.68, 1.51, 8.58], "O59": [2.32, 4.55, 4.65], "O60": [10.34, 9.75, 5.46], "O61": [2.46, 0.36, 2.83], "O62": [4.8, 9.48, 5.58], "O63": [2.11, 10.65, 0.44], "O64": [2.74, 9.44, 9.84], "O65": [7.03, 6.85, 7.61], "O66": [8.15, 7.94, 5.11], "O67": [3.2, 1.43, 9.42], "O68": [1.76, 11.21, 7.68], "O69": [3.74, 1.91, 0.81], "O70": [6.9, 5.05, 1.28], "O71": [7.93, 1.84, 2.27], "O72": [5.0, 10.03, 8.38], "O73": [-0.17, 7.5, 11.46], "O74": [1.76, 8.05, 2.31], "O75": [3.71, 7.02, 6.89], "O76": [9.73, 0.44, 0.22], "O77": [6.35, 2.88, 4.53], "O78": [10.95, 4.28, 6.1], "O79": [9.6, 5.23, -0.3], "O80": [10.29, 5.15, 3.21], "O81": [9.19, 2.9, 4.52], "O82": [7.48, 9.91, 1.35], "O83": [4.47, 4.18, 2.79], "O84": [6.51, 6.32, 10.75], "O85": [10.36, 9.87, 9.31], "O86": [1.48, 6.78, 8.87], "O87": [7.29, 10.44, 10.52], "O88": [0.49, 1.96, 10.84], "O89": [10.61, 8.47, 3.05], "O90": [1.66, 9.57, 5.23], "O91": [8.7, 2.83, 9.94], "O92": [10.01, 1.5, 6.92], "O93": [2.48, 7.03, 11.57], "O94": [4.65, 10.42, 1.75], "O95": [8.7, 7.77, 9.56], "O96": [3.88, 4.6, 8.82], "O97": [0.07, 7.25, 6.17], "O98": [4.83, 4.97, 5.63], "O99": [0.63, 4.86, 10.64], "O100": [8.22, 4.0, 6.88], "O101": [8.39, 7.03, 1.53], "O102": [3.68, 6.97, 4.21], "O103": [1.99, 5.31, 6.94], "O104": [1.78, 2.51, 6.96], "Sb105": [7.73, 1.95, 4.01]}}, "gap_in_hse06_ev": 5.2, "gap_in_r2scan_ev": 4.15, "levels": [{"charges": "+2/+1", "above_valence_edge_in_hse06_ev": 2.3, "below_conduction_edge_in_hse06_ev": 2.9, "above_valence_edge_in_r2scan_ev": 1.41}, {"charges": "+1/0", "above_valence_edge_in_hse06_ev": 1.55, "below_conduction_edge_in_hse06_ev": 3.65, "above_valence_edge_in_r2scan_ev": 0.84}, {"charges": "0/−1", "above_valence_edge_in_hse06_ev": 4.03, "below_conduction_edge_in_hse06_ev": 1.17, "above_valence_edge_in_r2scan_ev": 3.12}, {"charges": "+2/0", "above_valence_edge_in_hse06_ev": 1.93, "below_conduction_edge_in_hse06_ev": 3.28, "above_valence_edge_in_r2scan_ev": 1.13}], "vertical_levels": [{"from_charge": "+2", "to_charge": "+1", "above_valence_edge_in_hse06_ev": 4.24, "below_conduction_edge_in_hse06_ev": 0.96}, {"from_charge": "+1", "to_charge": "+2", "above_valence_edge_in_hse06_ev": 0.53, "below_conduction_edge_in_hse06_ev": 4.67}, {"from_charge": "+1", "to_charge": "0", "above_valence_edge_in_hse06_ev": 3.53, "below_conduction_edge_in_hse06_ev": 1.67}, {"from_charge": "0", "to_charge": "−1", "above_valence_edge_in_hse06_ev": 5.44, "below_conduction_edge_in_hse06_ev": -0.24, "notes_on_hse06": ["Here it lies within the conduction band."]}, {"from_charge": "−1", "to_charge": "0", "above_valence_edge_in_hse06_ev": 1.66, "below_conduction_edge_in_hse06_ev": 3.54}], "u_by_charge_in_hse06_ev": {"+1": -0.75, "0": 2.48}, "states_in_hse06": [{"charge": "+2", "unpaired_electrons": 0, "lowest_of_the_charges_tried_at_fermi_levels": "below 1.93 eV", "formation_energy_in_r2scan_ev": 3.33, "correction_included_in_hse06_ev": 0.79, "bonds_of_the_added_Sb": "O at 1.86, O at 1.91, O at 1.93, O at 1.95, O at 2.06 Å", "other_minima": [{"uncorrected_energy_over_this_in_hse06_ev": 0.09, "unpaired_electrons": 0}], "unpaired_electrons_tried_in_either_method": [0], "starts": {"HSE06": 3, "r²SCAN": 13}, "largest_force_ev_per_angstrom": 0.02, "relaxed_positions_of_atoms_that_moved_over_0.15_angstrom": {"La31": [6.05, -0.07, 6.59], "La33": [5.79, 3.06, 1.01], "La34": [8.58, 9.5, 3.52], "La37": [0.6, 10.07, 1.84], "O52": [9.55, 0.67, 3.36], "O57": [7.24, 0.08, 4.5], "O63": [2.24, 10.63, 0.36], "O71": [7.81, 2.01, 2.06], "O76": [9.85, 0.19, 0.52], "O81": [9.18, 3.06, 4.52], "O92": [9.9, 1.48, 6.81], "Sb105": [7.89, 1.73, 3.94]}}, {"charge": "+1", "unpaired_electrons": 1, "carriers": "on or beside the defect", "formation_energy_in_r2scan_ev": 4.74, "correction_included_in_hse06_ev": 0.27, "bonds_of_the_added_Sb": "O at 1.94, O at 1.96, O at 2.00, O at 2.10, O at 2.23 Å", "atoms_with_most_spin": [{"atom": "Sb105", "spin": 0.37}, {"atom": "O57", "spin": 0.23, "from_the_added_atom_angstrom": 2.0, "bonds": "Sb at 1.96, La at 2.44, La at 2.45 Å"}, {"atom": "O81", "spin": 0.13, "from_the_added_atom_angstrom": 2.1, "bonds": "Al at 1.83, Al at 1.89, Sb at 2.10, La at 2.63 Å"}, {"atom": "O77", "spin": 0.1, "from_the_added_atom_angstrom": 2.0, "bonds": "Al at 1.76, Sb at 2.00, La at 2.84 Å"}], "unpaired_electrons_tried_in_either_method": [1], "starts": {"HSE06": 2, "r²SCAN": 20}, "largest_force_ev_per_angstrom": 0.008, "relaxed_positions_of_atoms_that_moved_over_0.15_angstrom": {"Al9": [9.4, 1.32, 1.86], "La31": [6.05, -0.1, 6.52], "La34": [8.54, 9.53, 3.52], "La37": [0.55, 10.14, 1.92], "O52": [9.63, 0.58, 3.46], "O57": [7.0, -0.13, 4.27], "O62": [4.69, 9.41, 5.7], "O71": [7.79, 1.94, 2.28], "O76": [9.79, 0.19, 0.64], "O80": [10.42, 5.22, 3.17], "O81": [9.22, 3.19, 4.5], "Sb105": [7.83, 1.65, 4.21]}}, {"charge": "0", "unpaired_electrons": 0, "carriers": "on or beside the defect", "lowest_of_the_charges_tried_at_fermi_levels": "above 1.93 eV and below 4.03 eV", "formation_energy_in_r2scan_ev": 5.58, "bonds_of_the_added_Sb": "O at 1.90, O at 1.93, O at 2.01 Å", "other_minima": [{"uncorrected_energy_over_this_in_hse06_ev": 0.15, "unpaired_electrons": 0}, {"uncorrected_energy_over_this_in_hse06_ev": 0.15, "unpaired_electrons": 0}], "unpaired_electrons_tried_in_either_method": [0, 2], "starts": {"HSE06": 3, "r²SCAN": 26}, "largest_force_ev_per_angstrom": 0.043, "relaxed_positions_of_atoms_that_moved_over_0.15_angstrom": {"Al5": [0.3, 8.8, 5.25], "Al6": [8.42, 2.49, 5.93], "Al13": [3.28, 5.8, 5.69], "Al14": [5.08, 5.19, 4.03], "Al19": [2.69, 1.36, 7.63], "La21": [3.27, 6.26, 1.66], "La22": [2.84, 9.25, 7.33], "La25": [5.48, 3.34, 7.29], "La28": [9.04, 5.45, 5.21], "La29": [-0.31, 6.61, 2.05], "La30": [3.61, 9.26, 3.67], "La31": [6.14, -0.19, 6.6], "La33": [5.85, 3.1, 1.0], "La34": [8.7, 9.3, 3.47], "La35": [10.36, 3.26, 11.44], "La36": [-0.06, 0.86, 5.92], "La37": [0.6, 10.17, 2.2], "La40": [6.02, 7.4, 5.88], "O43": [7.73, 9.91, 7.74], "O46": [1.51, 4.78, 1.79], "O49": [4.24, 1.37, 6.82], "O52": [10.22, 0.01, 2.88], "O54": [6.69, 5.88, 3.89], "O57": [7.03, -0.57, 4.2], "O59": [2.53, 4.46, 4.76], "O62": [4.68, 9.38, 5.69], "O66": [8.3, 7.79, 5.21], "O68": [1.49, 11.19, 7.64], "O71": [7.78, 1.64, 2.3], "O74": [2.02, 8.08, 2.36], "O76": [9.64, 0.58, 0.22], "O77": [6.82, 1.93, 5.35], "O78": [11.15, 4.72, 5.76], "O89": [10.84, 8.3, 3.1], "O90": [1.78, 9.68, 4.98], "O92": [9.35, 1.23, 6.72], "O97": [0.62, 7.7, 6.55], "O98": [4.96, 4.96, 5.75], "O99": [0.62, 4.83, 10.84], "O100": [7.93, 3.93, 6.81], "O102": [3.99, 6.67, 4.19], "O103": [2.14, 5.28, 7.02], "O104": [1.58, 2.53, 7.03], "Sb105": [6.41, 1.11, 3.56]}}, {"charge": "−1", "unpaired_electrons": 1, "carriers": "on or beside the defect", "lowest_of_the_charges_tried_at_fermi_levels": "above 4.03 eV", "formation_energy_in_r2scan_ev": 8.71, "correction_included_in_hse06_ev": -0.13, "bonds_of_the_added_Sb": "O at 1.93, O at 1.98 Å", "atoms_with_most_spin": [{"atom": "Sb105", "spin": 0.57}], "other_minima": [{"uncorrected_energy_over_this_in_hse06_ev": 0.05, "unpaired_electrons": 1}], "unpaired_electrons_tried_in_either_method": [1], "starts": {"HSE06": 2, "r²SCAN": 32}, "largest_force_ev_per_angstrom": 0.027, "relaxed_positions_of_atoms_that_moved_over_0.15_angstrom": {"Al4": [5.83, 8.93, 1.13], "Al5": [0.28, 8.91, 5.28], "Al6": [8.23, 2.84, 5.88], "Al9": [9.28, 1.28, 1.89], "Al13": [3.35, 5.78, 5.58], "Al14": [5.85, 4.13, 4.5], "Al15": [7.01, 6.22, 2.4], "Al17": [3.4, -0.09, 1.13], "Al18": [0.49, 6.18, 7.46], "Al19": [2.55, 1.31, 7.57], "La21": [3.5, 5.86, 1.8], "La22": [3.04, 9.38, 7.33], "La23": [2.37, 3.32, 10.81], "La25": [4.97, 3.27, 7.52], "La27": [4.97, 0.21, 10.25], "La28": [9.29, 5.65, 5.13], "La29": [-0.29, 6.9, 1.97], "La30": [3.35, 8.92, 3.65], "La34": [8.69, 9.39, 3.5], "La36": [-0.4, 1.06, 5.92], "La37": [0.3, 10.6, 2.07], "La39": [2.68, 2.65, 3.27], "La41": [8.44, 5.47, 8.88], "O44": [4.25, 4.61, 11.68], "O46": [2.3, 3.82, 1.41], "O48": [0.57, 2.84, 4.5], "O49": [4.05, 1.23, 6.68], "O51": [10.14, 2.77, 1.67], "O52": [10.17, 0.28, 3.02], "O53": [5.73, 7.42, 2.07], "O54": [6.9, 5.51, 4.01], "O57": [7.55, -0.2, 4.54], "O58": [6.48, 1.6, 8.56], "O59": [2.49, 4.5, 4.67], "O61": [2.53, 0.33, 2.62], "O63": [1.91, 10.41, 0.45], "O65": [7.1, 7.05, 7.63], "O67": [3.11, 1.56, 9.25], "O68": [1.37, 11.16, 7.74], "O69": [4.15, 1.21, 0.22], "O70": [7.14, 4.87, 1.28], "O71": [7.56, 1.48, 2.18], "O74": [1.94, 7.37, 2.34], "O76": [9.65, 0.39, 0.41], "O77": [6.51, 2.71, 5.39], "O78": [11.16, 4.65, 5.93], "O80": [10.49, 5.25, 3.06], "O81": [9.22, 3.09, 4.43], "O82": [7.41, 9.72, 1.3], "O83": [4.86, 3.71, 3.11], "O89": [10.92, 8.66, 3.0], "O90": [1.85, 9.6, 5.2], "O92": [9.01, 1.47, 6.69], "O94": [4.46, 9.91, 1.7], "O96": [3.72, 4.63, 9.06], "O97": [0.28, 7.54, 6.32], "O98": [4.94, 4.89, 5.84], "O99": [0.61, 4.89, 10.87], "O100": [8.16, 4.34, 6.76], "O102": [3.94, 6.8, 4.25], "O103": [2.2, 5.32, 6.96], "O104": [1.55, 2.51, 6.88], "Sb105": [6.28, 0.38, 3.21]}}]}